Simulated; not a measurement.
{"formula": "PrCrTeO6", "space_group": "P-31c", "property": "refractive index and optical absorption", "method": {"name": "r²SCAN+U by independent particles, moved to HSE06's gap, without excitons, local fields, phonons or spin–orbit coupling", "program": "our DFT code", "known_error": "We have no test on magnets or with 4f electrons held in the core, and in our tests on 54 other crystals with direct gaps over 1.2 eV, it missed the refractive index measured below the gap by 3% on average."}, "notes": ["In a magnet one shift for all transitions is crude, and those within an ion's own shell, which colour many such crystals, are missing. If p, d or f levels of Te form a band edge, spin–orbit coupling mixes them, which can brighten a weak or forbidden transition, though not one that parity forbids, and can shrink the spread between polarisations. The 4f electrons of Pr are held in the core, so every transition from or to them is missing, and the real crystal can absorb light below these onsets.", "The onsets share the error of HSE06's gap. In our tests on 44 magnetic insulators of 3d metals, HSE06 missed the measured gap, mostly an edge of absorption, by 0.7 eV on average, and was usually too wide.", "The remaining notes are on the crystal's structure and ground state.", "Pr is calculated as trivalent, with its 4f electrons held in the core, so their moment and levels are left out. Its PAW file is pslibrary's, regenerated with an added f projector that was set by agreement with VASP.", "Pr's filled 4f level can really lie above the anions' bands, and narrow the gap greatly.", "In our tests on oxides, the gap in r²SCAN with a U missed measured ones by 0.5 eV on average, and was about as often too wide as too narrow.", "The ground state's values with spin–orbit coupling are our DFT code's without it, plus the changes that VASP finds in r²SCAN+U, since our DFT code can't add it with our PAW files that hold 4f electrons in the core.", "r²SCAN+U can choose the wrong magnetic order, or give one to a crystal that really has none."], "caution": "Some of these results are doubtful; see the notes after them.", "values": {"refractive_index_at_long_wavelengths": 1.93, "electronic_permittivity": 3.72, "refractive_index_at_589_nm": 1.96, "refractive_index_at_589_nm_by_polarisation": {"across c": 1.98, "along c": 1.92}, "birefringence_at_long_wavelengths": 0.058, "birefringence_at_589_nm": 0.065, "abbe_number": 39, "onset_of_direct_absorption_at_1_per_μm_eV": 4.74, "onset_above_band_gap_eV": 0.3, "onset_of_direct_absorption_at_10_per_μm_eV": 6.22, "direct_absorption_at_589_nm_per_μm": 0, "efficiency_of_an_ideal_solar_cell_0.5_μm_thick_by_direct_absorption_percent": 0.0}, "structure": {"cell": {"a": 5.167, "c": 10.298}, "sites": [["Pr", "2b", 0, 0, 0], ["Cr", "2c", "1/3", "2/3", 0.25], ["Te", "2d", "2/3", "1/3", 0.25], ["O", "12i", 0.0089, 0.3747, 0.6452]], "relaxed_in": "r²SCAN+U (U = 1 eV on Cr)", "starting_structure": "a calculated one from the Materials Project"}, "ground_state": {"method": "r²SCAN+U", "program": "our DFT code", "energy_above_hull_meV_per_atom": 0, "magnetic_order_without_4f_moments": "antiferromagnetic"}, "notes_on_the_results": {"notes": ["Every transition is moved up by 1.30 eV, which makes the least direct gap 4.56 eV, as in HSE06. The band gap in HSE06 is 4.44 eV, and without phonons nothing is absorbed between the two.", "The transition across r²SCAN+U's least direct gap is weak: its Kane energy 2|p|²/m is 0.01 eV, as a mean over polarisations (0.02 across c and 0.00 along c). That is summed over the 2 transitions within about 0.03 eV of the lowest. The first transition at that point whose mean Kane energy is 1 eV or more lies 1.57 eV higher.", "Some polarisation reaches 1 per μm at 4.69 eV, and at 4.92 eV all of them do, a spread of 0.23 eV. By axis, it is first reached at 4.72 eV across c and 4.91 eV along c.", "Up to 12 eV, the mean ε₂, smoothed, has peaks of 0.66 at 5.4 eV, 4.4 at 6.9 eV, 4.9 at 8.3 eV and 5.7 at 10.8 eV.", "The order of its spins splits polarisations that the given structure makes alike, so the spread of the onsets is unsure, and the birefringence may owe something to that order."]}, "run_times": {"this_property": ["Our DFT code, HSE06 single point with band energies (36 atoms, 18 k-points, bands at 7 k-points, spin-polarised): 15 min on 16 vCPUs (AMD EPYC).", "Our DFT code, r²SCAN+U single point with independent-particle optics, 2 runs (36 atoms, 128 k-points, spin-polarised): 62 s (1 k-point for the optics, 96 empty bands) and 97 min (144 empty bands) on 16 vCPUs (AMD EPYC).", "Together these used 30 vCPU-hours."]}}